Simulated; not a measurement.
{"formula": "Ti4SnTe8", "space_group": "F-43m", "property": "band gap", "method": {"name": "HSE06, without phonons or spin–orbit coupling", "program": "dft", "known_error": "In our tests on 44 magnetic insulators of 3d metals, HSE06 missed the measured gap, mostly an edge of absorption, by 0.7 eV on average, and was usually too wide."}, "notes": ["Whether the gap is direct is judged in the zone of the magnetic cell, which is twice as large as the crystal's primitive cell and folds its bands.", "Spin–orbit coupling, which is left out, may narrow or close this gap.", "In our tests on 257 tellurides, it took 0.2 eV off the gap in the median, and up to 0.6.", "HSE06 can hold up moments and open a false gap in a compound that is really a metal, as many with one d electron or a mixed valence are.", "HSE06 with spin–orbit coupling isn't set up here for magnets.", "The remaining notes are on the crystal's structure and ground state.", "r²SCAN+rVV10 can give a metal moments that are too large, or that the real one lacks, and can choose the wrong order."], "caution": "Some of these results are doubtful; see the notes after them.", "values": {"band_gap_eV": 0.12, "gap_type": "indirect", "least_direct_gap_eV": 0.21, "band_gap_with_spin_orbit_eV": null, "sizes_of_the_largest_moments_within_atomic_spheres_μB": {"Ti": 0.92}}, "structure": {"cell": {"a": 11.419}, "sites": [["Ti", "16e", 0.3941, 0.3941, 0.3941], ["Sn", "4a", 0, 0, 0], ["Te", "16e", 0.1411, 0.1411, 0.1411], ["Te", "16e", 0.6298, 0.6298, 0.6298]], "relaxed_in": "r²SCAN+rVV10", "starting_structure": "a calculated one from the Alexandria database"}, "ground_state": {"method": "r²SCAN+rVV10", "program": "dft", "energy_above_hull_meV_per_atom": 50, "band_gap_eV": 0.0, "band_gap_with_spin_orbit_eV": 0.0, "magnetic_order": "antiferromagnetic", "kind_of_order_is_decided_in_this_method": false}, "notes_on_the_results": {"notes": ["HSE06's state is the lower of two that were found with the d or f orbitals filled differently, by 15 meV per atom.", "The remaining notes are on the crystal's structure and ground state.", "The magnetic order is undecided, since the lowest states are too close to rank with confidence.", "In its magnetic order, a distortion strains the crystal by up to 0.2% and shifts atoms by up to 0.04 Å, which is averaged out in the structure that is given."]}, "run_times": {"this_property": ["HSE06 single point with band energies (26 atoms, 18 k-points, bands at 4 k-points, spin-polarised): 25 min on 32 vCPUs (Intel Xeon).", "PBEsol+U single point (26 atoms, 4 k-points, spin-polarised): 41 s on 4 vCPUs (Intel Xeon).", "PBEsol+U search for the lowest filling of the orbitals (26 atoms, 4 k-points, spin-polarised, light settings): 11 min on 16 vCPUs (Intel Xeon).", "PBEsol+U single point (26 atoms, 4 k-points, spin-polarised): 30 s on 4 vCPUs (Intel Xeon).", "HSE06 single point with band energies, 3 runs (26 atoms, 18 k-points, spin-polarised): from 5.9 min (bands at 4 k-points) to 14 min (bands at 26 k-points) on 32 vCPUs (Intel Xeon), summing to 29 min.", "Together these used 32 vCPU-hours."]}}